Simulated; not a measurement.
{"formula": "Ac2FeN3", "space_group": "Immm", "property": "refractive index and optical absorption", "method": {"name": "r²SCAN by independent particles, moved to HSE06's gap, without excitons, local fields, phonons or spin–orbit coupling", "program": "dft", "known_error": "We have no test on magnets, and in our tests on 54 other crystals with direct gaps over 1.2 eV, it missed the refractive index measured below the gap by 3% on average."}, "notes": ["In a magnet one shift for all transitions is crude, and those within an ion's own shell, which colour many such crystals, are missing.", "HSE06 can open a false gap in a magnetic chalcogenide, pnictide or intermetallic compound of V, Cr, Fe, Co or Ni that is really a metal, or make a real gap far too wide: in one of our tests three times the measured one.", "The onsets share the error of HSE06's gap. In our tests on 44 magnetic insulators of 3d metals, HSE06 missed the measured gap, mostly an edge of absorption, by 0.7 eV on average, and was usually too wide.", "The remaining notes are on the crystal's structure and ground state.", "r²SCAN can choose the wrong magnetic order, or give one to a crystal that really has none."], "caution": "The crystal's structure or ground state is in some doubt; see the notes after the results.", "values": {"refractive_index_at_long_wavelengths": 3.35, "electronic_permittivity": 11.2, "refractive_index_at_589_nm": 3.73, "refractive_index_at_589_nm_by_polarisation": {"along a": 2.9, "along b": 4.37, "along c": 3.79}, "birefringence_at_long_wavelengths": 0.387, "birefringence_at_589_nm": 1.445, "abbe_number": null, "onset_of_direct_absorption_at_1_per_μm_eV": 1.05, "onset_above_band_gap_eV": 0.39, "onset_of_direct_absorption_at_10_per_μm_eV": 1.56, "direct_absorption_at_589_nm_per_μm": 36, "efficiency_of_an_ideal_solar_cell_0.5_μm_thick_by_direct_absorption_percent": 15.8}, "structure": {"cell": {"a": 3.858, "b": 3.91, "c": 13.069}, "sites": [["Fe", "2a", 0, 0, 0], ["Ac", "4i", 0, 0, 0.3546], ["N", "2d", 0.5, 0, 0.5], ["N", "4i", 0, 0, 0.152]], "relaxed_in": "r²SCAN", "starting_structure": "a guess, made by putting other elements into another crystal's structure, and relaxing or resizing it with learned potentials"}, "ground_state": {"method": "r²SCAN", "program": "dft", "energy_above_hull_meV_per_atom": 33, "magnetic_order": "antiferromagnetic"}, "notes_on_the_results": {"notes": ["Every transition is moved up by 0.44 eV, which makes the least direct gap 1.00 eV, as in HSE06. The band gap in HSE06 is 0.66 eV, and without phonons nothing is absorbed between the two.", "The transition across r²SCAN's least direct gap is weak: its Kane energy 2|p|²/m is 0.24 eV, as a mean over polarisations (0.00 along a, 0.00 along b and 0.73 along c). The first transition at that point whose mean Kane energy is 1 eV or more lies 0.65 eV higher.", "Some polarisation reaches 1 per μm at 1.01 eV, and at 1.37 eV all of them do, a spread of 0.36 eV. By axis, it is first reached at 1.28 eV along a, 1.37 eV along b and 1.01 eV along c.", "Up to 8 eV, the mean ε₂, smoothed by 0.1 eV, has peaks of 12 at 2.2 eV, 7.0 at 4.2 eV and 7.0 at 5.8 eV.", "Light of 589 nm lies above the direct gap, so the index there is the real part of a complex one, which we haven't tested and which can change fast with the wavelength. The mean index doesn't rise from 656 nm to 486, where it is 3.81 and 2.92, so it has no Abbe number.", "Sunlight (AM1.5G) offers 61.1 mA/cm² above the band gap of 0.66 eV, of which a film 500 nm thick on a mirror, with no reflection at its front, absorbs 45.0 by direct transitions. With only the radiative loss of a perfect absorber with that gap, a film's efficiency would be 15.8%. With so indirect a gap a real film also absorbs with a phonon's help, as silicon does, and could be far more efficient.", "The remaining notes are on the crystal's structure and ground state.", "Without a U, the gap in r²SCAN of a compound with moments on an open d shell can be several times too narrow."]}, "run_times": {"this_property": ["HSE06 single point with band energies, 2 runs (12 atoms, 32 k-points, bands at 3 k-points, spin-polarised): 23 to 28 s each on 32 vCPUs (AMD EPYC).", "PBEsol+U single point, 2 runs (12 atoms, 20 k-points, spin-polarised): 16 to 18 s each on 4 vCPUs (Intel Xeon).", "PBEsol+U search for the lowest filling of the orbitals (12 atoms, 20 k-points, spin-polarised, light settings): 20 s on 4 vCPUs (AMD EPYC).", "r²SCAN single point with independent-particle optics, 2 runs (12 atoms, 200 k-points, spin-polarised): 35 s (1 k-point for the optics, 75 empty bands) and 8.6 min (99 empty bands, k·p interpolation between the k-points) on 16 vCPUs (AMD EPYC).", "Together these used 3.0 vCPU-hours."]}}